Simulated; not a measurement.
{"formula": "LiMnBO3", "space_group": "P-6", "property": "Bader charges", "method": {"name": "r²SCAN+U (U = 1.7 eV on Mn), with Bader's analysis of the density", "program": "our DFT code", "known_error": "In our tests on over 100 crystals, our DFT code's and VASP's mean charges of an element differed by 0.01 e in the median, and by about 0.3 e at most, in perchlorates, where our DFT code's match a calculation with all the electrons."}, "notes": ["A Bader charge is not an oxidation state: in a salt it's usually smaller, and in an alloy it also counts how the atoms share the space.", "Our own script averages the atoms' charges, and gives any maximum of the density on a bond between two like atoms of a non-metal or metalloid to those atoms.", "The remaining notes are on the crystal's structure and ground state.", "In our tests on oxides of divalent Mn or Ni, the gap in r²SCAN with a U was mostly too narrow, by up to 1.8 eV.", "r²SCAN+U can choose the wrong magnetic order, or give one to a crystal that really has none."], "structure": {"cell": {"a": 8.17, "c": 3.132}, "sites": [["Li", "3j", 0.3666, 0.049, 0], ["Mn", "3k", 0.0369, 0.6927, 0.5], ["B", "1a", 0, 0, 0], ["B", "1c", "1/3", "2/3", 0], ["B", "1f", "2/3", "1/3", 0.5], ["O", "3j", 0.0894, 0.8949, 0], ["O", "3j", 0.1388, 0.5833, 0], ["O", "3k", 0.4724, 0.2165, 0.5]], "relaxed_in": "r²SCAN+U (U = 1.7 eV on Mn)", "starting_structure": "a measured one from the Crystallography Open Database"}, "values": {"mean_charges_e": {"Li": 0.9, "Mn": 1.53, "B": 2.4, "O": -1.61}, "mean_basin_volumes_Å3": {"Li": 3.0, "Mn": 11.0, "B": 1.6, "O": 14.9}}, "ground_state": {"method": "r²SCAN+U", "program": "our DFT code", "energy_above_hull_meV_per_atom": 0, "magnetic_order": "antiferromagnetic"}, "run_times": {"this_property": ["Our DFT code, r²SCAN+U single point with Bader charges (36 atoms, 216 k-points, spin-polarised): 81 s on 16 vCPUs (AMD EPYC)."]}}